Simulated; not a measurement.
{"formula": "La3Ni2O7", "space_group": "I4/mmm", "property": "relaxed structure and formation energy", "method": {"name": "r²SCAN+U (U = 2.4 eV on Ni)", "program": "dft", "known_error": "On oxides and halides with a U in our tests, it missed measured formation enthalpies by 0.03 eV per atom and volumes by 1% on average. Its competing phases and elements may have used one too. Put on one zero, their energies agreed within 0.13 meV per atom in nine of ten, but about one magnetic run in fifty ended in another state."}, "notes": ["A learned potential took the relaxation's first steps, and DFT finished it. No distortion of lower symmetry was looked for, except any that an order of spins or orbitals brings, so the crystal may be unstable against one.", "The hull is built from a list of measured and predicted phases of these elements, in the same method. Most of those were relaxed by a learned potential and then loosely by DFT, which in a few left the potential's cell as it was.", "The energies of the metals with a U, and of O₂, F₂ and Cl₂, each have a shift that is fitted to measured formation enthalpies.", "The states at the Fermi level are averaged over about 0.1 eV.", "A label such as La1 counts that element's sites, in the structure's order.", "The formation energy is relative to double hcp La, Ni's fitted energy and O₂'s fitted energy.", "r²SCAN+U can choose the wrong magnetic order, or give one to a crystal that really has none."], "caution": "Some of these results are doubtful; see the notes after them.", "values": {"formation_energy_eV_per_atom": -2.799, "energy_above_hull_meV_per_atom": 14, "band_gap_eV": 0.0, "states_at_fermi_level_per_eV_per_atom": 0.11, "unenhanced_sommerfeld_coefficient_mJ_per_K2_per_mol_of_atoms": 0.26, "density_g_per_cm3": 7.13, "volume_Å3_per_atom": 12.54, "magnetic_order": "ferromagnetic", "kind_of_order_is_decided_in_this_method": false, "net_moment_μB_per_formula_unit": 3.0, "dimensions_of_bonding": 3, "is_polar": false, "nearest_neighbours_Å": {"Ni–O": 1.93, "La–O": 2.37}, "neighbours": {"La1": "12 O (4 at 2.72 and 8 at 2.76 Å) [LaO₁₂ cuboctahedron]", "La2": "9 O (1 at 2.37, 4 at 2.54 and 4 at 2.77 Å)", "Ni": "6 O (4 at 1.93, 1 at 1.99 and 1 at 2.15 Å) [NiO₆ octahedron, uneven bonds]", "O1": "2 Ni at 1.99 Å (180° apart) and 4 La at 2.72 Å", "O2": "1 Ni at 2.15 Å and 5 La (1 at 2.37 and 4 at 2.77 Å)", "O3": "2 Ni at 1.93 Å (179° apart) and 4 La (2 at 2.54 and 2 at 2.76 Å)"}, "shortest_distances_of_other_pairs_Å": {"La–Ni": 3.18, "La–La": 3.63, "Ni–Ni": 3.85}, "lowest_mixture_of_other_formulas": [{"formula": "La4Ni3O10", "space_group": "Cmce", "share_of_atoms": 0.708, "formation_energy_eV_per_atom": -2.717, "structure_is_from": "the Materials Project"}, {"formula": "La2O3", "space_group": "P-3m1", "share_of_atoms": 0.208, "formation_energy_eV_per_atom": -3.771, "structure_is_from": "the Materials Project"}, {"formula": "NiO", "space_group": "Fm-3m", "share_of_atoms": 0.083, "formation_energy_eV_per_atom": -1.234, "structure_is_from": "the Materials Project"}], "energy_above_that_mixture_meV_per_atom": 14}, "measured": ["Measured at an unlisted temperature, in space group Cmcm: a = 20.518 Å, b = 5.449 Å and c = 5.393 Å (Ling et al., Journal of Solid State Chemistry 152, 517, 2000; COD 1521521). The relaxed volume is 0.2% smaller. The relaxed crystal is more symmetric than the measured one: its cell's shape differs by strains of up to 1.1%, and its atoms are displaced by up to 0.24 Å. The measured crystal has twice as many atoms in its primitive cell.", "The measured magnetic order is antiferromagnetic, a spin-density wave, by nuclear magnetic resonance, on a single crystal, at low temperature, for the crystal whose published structure has space group Cmcm (Zhao et al., arXiv:2402.03952, 2024).", "The measured Néel temperature is about 150 K, the onset of a spin-density wave, by nuclear magnetic resonance, on a single crystal, for the crystal whose published structure has space group Cmcm (Zhao et al., arXiv:2402.03952, 2024).", "The measured pressure of the first change of structure is 12.3 GPa, to the Fmmm structure, at room temperature, by synchrotron x-ray diffraction, on a polycrystal, for the crystal whose published structure has space group Cmcm (Li et al., arXiv:2404.11369, 2024).", "A real order can be non-collinear, or repeat over a longer distance than any of the few arrangements that are calculated.", "Measured on La3Ni2O7 (Cmcm): volume 12.56 Å³/atom (diffraction)."], "structure": {"cell": {"a": 3.853, "c": 20.271}, "sites": [["La", "2a", 0, 0, 0], ["La", "4e", 0, 0, 0.1789], ["Ni", "4e", 0, 0, 0.4019], ["O", "2b", 0, 0, 0.5], ["O", "4e", 0, 0, 0.296], ["O", "8g", 0, 0.5, 0.0974]], "relaxed_in": "r²SCAN+U (U = 2.4 eV on Ni)", "before_relaxation": {"source": "a calculated one from the Open Quantum Materials Database", "space_group": "I4/mmm", "cell": {"a": 3.831, "c": 20.182}, "sites": [["La", "2a", 0, 0, 0], ["La", "4e", 0, 0, 0.179], ["Ni", "4e", 0, 0, 0.4018], ["O", "2b", 0, 0, 0.5], ["O", "4e", 0, 0, 0.2958], ["O", "8g", 0, 0.5, 0.0973]]}}, "notes_on_the_results": {"notes": ["Another structure of this formula, a measured one (COD 1521521) in space group Cmcm, lies 9 meV per atom below the crystal. That structure has a formation energy of −2.808 eV per atom and 12.7 Å³ per atom, and is listed with 24 atoms in its primitive cell. On its own mesh of k-points, that structure's gap is zero in r²SCAN+U (a full calculation may find another magnetic order, and a gap that differs by about 1 eV).", "The magnetic order is undecided, since the lowest states are too close to rank with confidence.", "Occupations of the d shells' natural orbitals, out of 1 for each spin, with U = 2.4 eV on Ni: Ni, majority 0.99 × 3, 0.95, 0.89 and minority 0.99 × 3, 0.21, 0.19.", "The electrons with a U may settle in several states, and this is the lowest that a search found in this cell.", "The crystal comes out as a metal with its U, which suits insulators: a U favours moments, and an order of charges or orbitals that would open a gap can be missed."]}, "run_times": {"relaxation_and_ground_state": ["The learned potential PET-OMat, first guess at the structure, which DFT may not use (12 atoms): 15 s on 4 vCPUs (AMD EPYC).", "r²SCAN+U single point, 10 runs: from 8 s (12 atoms, 128 k-points, light settings) to 23 s (24 atoms, 64 k-points, spin-polarised, light settings) on 4 vCPUs (AMD EPYC), summing to 2.2 min.", "r²SCAN+U single point, 10 runs (spin-polarised): from 9 s (24 atoms, 64 k-points, light settings) to 78 s (24 atoms, 400 k-points) on 16 vCPUs (AMD EPYC), summing to 3.9 min.", "r²SCAN+U search for the lowest filling of the orbitals, 2 runs (12 atoms, 25 k-points, spin-polarised, light settings): 9 to 24 s each on 4 vCPUs (AMD EPYC).", "r²SCAN+U relaxation, 3 runs (spin-polarised): from 13 s (12 atoms, 256 k-points, 6 steps) to 37 s (24 atoms, 144 k-points, 6 steps) on 16 vCPUs (AMD EPYC), summing to 71 s.", "r²SCAN+U single point with band energies, 2 runs (12 atoms, 800 k-points, spin-polarised): 16 s (bands at 7 k-points) and 24 s (bands at 157 k-points) on 16 vCPUs (AMD EPYC).", "Together these used 1.7 vCPU-hours."]}}